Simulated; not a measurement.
{"formula": "ScNb2Ge2", "space_group": "P4/mbm", "property": "Bader charges", "method": {"name": "r²SCAN, with Bader's analysis of the density", "program": "our DFT code", "known_error": "In our tests on over 100 crystals, our DFT code's and VASP's mean charges of an element differed by 0.01 e in the median, and by about 0.3 e at most, in perchlorates, where our DFT code's match a calculation with all the electrons."}, "notes": ["A Bader charge is not an oxidation state: in a salt it's usually smaller, and in an alloy it also counts how the atoms share the space.", "Our own script averages the atoms' charges, and gives any maximum of the density on a bond between two like atoms of a non-metal or metalloid to those atoms.", "Electrons between the atoms, as in an electride, count as an atom's unless the density has a maximum there."], "values": {"mean_charges_e": {"Sc": 1.43, "Nb": 0.58, "Ge": -1.3}, "mean_basin_volumes_Å3": {"Sc": 11.2, "Nb": 17.8, "Ge": 19.9}}, "structure": {"cell": {"a": 7.015, "c": 3.523}, "sites": [["Sc", "2a", 0, 0, 0], ["Nb", "4h", 0.165, 0.665, 0.5], ["Ge", "4g", 0.3684, 0.8684, 0]], "relaxed_in": "r²SCAN", "starting_structure": "a calculated one from the Alexandria database"}, "ground_state": {"method": "r²SCAN", "program": "our DFT code", "energy_above_hull_meV_per_atom": 102, "magnetic_order": "none"}, "run_times": {"this_property": ["Our DFT code, r²SCAN single point with Bader charges (10 atoms, 504 k-points): 35 s on 4 vCPUs (Intel Xeon)."]}}